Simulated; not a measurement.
{"formula": "Hf2Cu", "space_group": "I4/mmm", "property": "relaxed structure and ground state", "method": {"name": "PBE0", "program": "dft", "in_general": "The crystal is relaxed with density functional theory in a plane-wave PAW code, using PBE0, a hybrid functional with a quarter of exact exchange, with spin. DFT starts from a learned potential's guess (PET-MAD or PET-OMat) where that lies near the starting structure, and from the starting structure too where the guess goes far. A few collinear magnetic orders are tried wherever a moment survives, and the relaxation keeps the starting symmetry unless such an order lowers it. All this is at 0 K, for perfectly ordered crystals, without zero-point energy, spin–orbit coupling, a Hubbard U or long-range dispersion forces. Here r²SCAN relaxes each crystal first and searches its magnetic orders. PBE0 then relaxes it again on a coarser k-mesh, and its energy is corrected to the usual mesh by the change that r²SCAN shows between the two. In HSE06, where we tested it, that leaves an error of about 2 meV per atom in an insulator, and up to 20 in a metal. Where both functionals give a crystal no moments and a gap of over 0.15 eV, and r²SCAN shows that the coarser mesh displaces its structure, that is corrected in the same way."}, "notes": ["PBE0 began from r²SCAN's result, and ran on a coarser k-mesh. Its energy is corrected to the usual mesh by the change that r²SCAN shows between the two, which in a metal leaves it uncertain by 5 to 20 meV per atom."], "structure": {"cell": {"a": 3.175, "c": 11.317}, "sites": [["Hf", "4e", 0, 0, 0.342], ["Cu", "2a", 0, 0, 0]], "relaxed_in": "PBE0", "starting_structure": "a measured one from the Crystallography Open Database", "before_relaxation": {"space_group": "I4/mmm", "cell": {"a": 3.17, "c": 11.133}, "sites": [["Hf", "4e", 0, 0, 0.34], ["Cu", "2a", 0, 0, 0]]}}, "values": {"volume_Å3_per_atom": 19.01, "density_g_per_cm3": 12.25, "formation_energy_eV_per_atom": -0.139, "band_gap_eV": 0.0, "magnetic_order": "none"}, "measured": ["Measured at an unlisted temperature: a = 3.170 Å and c = 11.133 Å (Transactions of the Metallurgical Society of AIME 224, 195, 1962; COD 1524980). The relaxed volume is 2.0% larger. In the measured cell, the relaxed fractional coordinates put every atom within 0.03 Å of its measured place."], "notes_on_the_results": {"notes": ["Relaxed Hf₂Cu: space group I4/mmm, 3 atoms in the primitive cell, 19.01 Å³ per atom, 12.25 g/cm³", "Neighbours: Hf has 4 Cu at 2.87 Å and 9 Hf (4 at 3.06, 4 at 3.17 and 1 at 3.58 Å). Cu has 8 Hf at 2.87 Å and 4 Cu at 3.17 Å [distorted cuboctahedron].", "Formation energy: −0.139 eV per atom, from hcp Hf (space group P6_3/mmc) and fcc Cu (space group Fm-3m).", "Magnetism: no moments. No lower state with moments came from a search in r²SCAN.", "r²SCAN had relaxed the crystal to 18.53 Å³ per atom.", "Band gap (PBE0): none, so it is a metal."]}, "run_times": {"this_calculation": ["r²SCAN single point, 6 runs (3 atoms): from 3 s (576 k-points, light settings) to 12 s (576 k-points, spin-polarised, light settings) on 4 vCPUs, summing to 46 s.", "r²SCAN relaxation (3 atoms, 800 k-points, 6 steps): 18 s on 4 vCPUs (AMD EPYC).", "r²SCAN relaxation (3 atoms, 3,888 k-points, 5 steps): 20 s on 16 vCPUs (AMD EPYC).", "PBE0 relaxation (3 atoms, 512 k-points, 5 steps): 3.9 h on 16 vCPUs (AMD EPYC).", "Together these used 63 vCPU-hours."]}}